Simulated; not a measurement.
{"formula": "ZrRhZn4", "space_group": "F-43m", "property": "magnetic ground state among collinear orders", "method": {"name": "r²SCAN", "program": "dft", "known_error": "On metals with no moment on V to Ni or in an f shell in our tests, it told rightly whether a magnet has a net moment or is an antiferromagnet in 4 of 7, gave moments to 7 of 18 that have no magnetic order, and made weak magnets' moments several times too large. Its competing phases and elements may have used any of our builds. Put on one zero, their energies agreed within 0.13 meV per atom in nine of ten, but about one magnetic run in fifty ended in another state."}, "notes": ["The moments are spins alone, and a site's is that within a sphere whose radius is about 0.4 of its atom's shortest bond.", "The polarisation is averaged over about 0.1 eV.", "r²SCAN can give a metal moments that are too large, or that the real one lacks, and can choose the wrong order."], "caution": "Some of these results are doubtful; see the notes after them.", "values": {"magnetic_order": "ferromagnetic", "kind_of_order_is_decided_in_this_method": true, "net_moment_μB_per_formula_unit": 1.0, "magnetisation_T": 0.13, "site_moments_μB": {"Zr": 0.43, "Rh": 0.19}, "spin_polarisation_at_fermi_level_percent": 100, "whole_band_gap_of_the_insulating_spin_eV": 0.65, "list_of_orders": [{"order": "parallel spins", "energy_meV_per_magnetic_atom": 0}, {"order": "spins opposed in half of the Zr–Zr pairs at 4.99 Å (0.2 μB on Zr and 0.1 μB on Rh)", "energy_meV_per_magnetic_atom": 63}, {"order": "no moments", "energy_meV_per_magnetic_atom": 70}]}, "structure": {"cell": {"a": 7.057}, "sites": [["Zr", "4a", 0, 0, 0], ["Rh", "4c", 0.25, 0.25, 0.25], ["Zn", "16e", 0.6247, 0.6247, 0.6247]], "relaxed_in": "r²SCAN", "starting_structure": "a calculated one from the Alexandria database"}, "ground_state": {"method": "r²SCAN", "program": "dft", "energy_above_hull_meV_per_atom": 62}, "notes_on_the_results": {"notes": ["By their coarse meshes of k-points, the list's energies can be several meV off.", "This is the lowest state found from nine collinear starts. The list's distances and energies, per Zr, are from rougher runs with fewer k-points, on the structure relaxed from parallel spins. With the full k-points, and relaxed only where that promised a gain, the best other state, which has no moments, lies 69 meV per Zr higher. An order that turns over less often, as with two layers up and two down, or unevenly, as with one spin in four, lies closer to parallel spins, at +63 meV per Zr in the rougher runs, but isn't counted as the best other state.", "It is a half-metal, with its gap in the minority spin."]}}